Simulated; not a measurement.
{"formula": "SrRuO3", "space_group": "R-3c", "property": "surface energy and work function", "of": {"face": "(0 0 0 1)", "terminations": ["SrO3, with Ru at 1.12 Å beneath it as cut", "Ru, with SrO3 at 1.12 Å beneath it as cut"]}, "method": {"name": "r²SCAN on a slab", "program": "dft", "known_error": "In our r²SCAN tests on four faces of Fe and Ni, work functions were 0.25 to 1.0 eV too low, and Fe's mean surface energy matched measurement; other magnets' are untested."}, "notes": ["The slab was started in the crystal's magnetic order, and no other was tried at the face.", "The surface stress is rough: in our test on one face of a metal, it went from 0.8 to 1.9 N/m with the mesh and the thickness.", "The moments are sizes, for each element's outermost atoms, however deep those lie. Each is within a sphere whose radius is about 0.4 of its atom's shortest bond, so a change in that bond at the face changes the value by that alone.", "The cut breaks 22.1 Sr–O (2.77 Å) and 11.1 Ru–O (1.99 Å) bonds per nm², for the two new faces together.", "The slab's two sides differ, so its energy and stress are their means, and any pair of numbers is in the order of the terminations.", "The slab is bare and stoichiometric. A learned potential (PET-OMat) chose its cut and starting positions, from which r²SCAN relaxed it, with its middle held. A reconstruction may have been missed, and no other thickness was tried.", "The remaining notes are on the crystal's structure and ground state.", "Without a U, r²SCAN can turn an insulating oxide or halide with moments into a metal.", "r²SCAN can give a metal moments that are too large, or that the real one lacks, and can choose the wrong order."], "caution": "The crystal's structure or ground state is in some doubt; see the notes after the results.", "values": {"mean_surface_energy_J_per_m2": 1.54, "work_function_eV": [4.36, 4.08], "mean_tensile_surface_stress_averaged_over_directions_N_per_m": -1.4, "outer_atoms_move_out_from_slab_middle_A": [{"O": -0.05, "Sr": 0.01}, {"Ru": -0.48}], "moment_within_spheres_of_topmost_atoms_μB": [{"Ru": 1.31}, {"Ru": 0.67}], "their_moment_within_spheres_in_the_crystal_μB": [{"Ru": 1.13}, {"Ru": 1.13}]}, "measured": ["Measured on SrRuO3 (perovskite, Pnma): work function 5.2 eV.", "Measured on SrRuO3 (Pnma): work function 5.3 eV (approximate value).", "Measured on SrRuO3 (Pnma): work function 4.95 eV.", "Measured on SrRuO3 (Pnma): work function 5.3 eV."], "structure": {"cell": {"a": 5.598, "c": 13.414}, "sites": [["Sr", "6a", 0, 0, 0.25], ["Ru", "6b", 0, 0, 0], ["O", "18e", 0.4471, 0, 0.25]], "relaxed_in": "r²SCAN", "starting_structure": "a calculated one from the Open Quantum Materials Database", "slab": {"atoms": 30, "thickness_A": 13.4, "surface_cell": {"a": 5.6, "b": 5.6, "gamma": 120.0}}}, "ground_state": {"method": "r²SCAN", "program": "dft", "energy_above_hull_meV_per_atom": 0, "magnetic_order": "ferromagnetic"}, "notes_on_the_results": {"notes": ["Another cut of this face gives 1.44 J/m².", "The remaining notes are on the crystal's structure and ground state.", "The crystal's relaxation began in space group C2/c with 10 atoms in the primitive cell, and ended within 0.03 Å of the higher symmetry of space group R-3c.", "The ground state leaves out spin–orbit coupling, which is strong on Ru, and can change or remove the moments, and with them the order and any gap."]}, "run_times": {"this_property": ["The learned potential PET-OMat, first guess at the structure, which DFT may not use (10 atoms): 8 s on 4 vCPUs (AMD EPYC).", "The learned potential PET-OMat, screening and relaxations of candidate slabs, 3 runs (at most 96 atoms): from 66 s (1 face) to 4.3 min (13 faces) on 16 vCPUs (AMD EPYC), summing to 6.8 min.", "r²SCAN relaxation in a fixed cell, 5 runs (spin-polarised, cell with vacuum): from 2.1 min (30 atoms, 49 k-points, 6 steps) to 5.0 min (60 atoms, 28 k-points, 10 steps) on 16 vCPUs (AMD EPYC), summing to 18 min.", "r²SCAN single point, 9 runs (spin-polarised): from 34 s (10 atoms, 1,500 k-points) to 5.1 min (60 atoms, 60 k-points, cell with vacuum) on 16 vCPUs (AMD EPYC), summing to 22 min.", "Together these used 13 vCPU-hours.", "These runs were for 5 cuts of its faces together."]}}